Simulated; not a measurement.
{"formula": "Sc4Ru5Ga", "space_group": "P4/mmm", "property": "Mössbauer parameters", "of": {"nucleus": "99Ru"}, "method": {"name": "r²SCAN", "program": "dft", "known_error": "In our tests its isomer shifts missed 11 measured ones by 0.06 mm/s on average, of a range of 1.9."}, "notes": ["The parameters are for atoms at rest. Velocities are for the γ ray of 89.4 keV. The coupling is eQVzz, for the excited level's tabulated quadrupole moment Q of +231 mb (Stone, IAEA, INDC(NDS)-0833, 2021). A site's number counts its element's sites in the structure's order.", "The isomer shift is against Ru metal, from the density at the nucleus by a straight line that is fitted to the measured shifts of 11 sites. Four of those are complex ions, which we calculated in salts of our own choice. We haven't compared this nucleus's calculated couplings with measured ones."], "structure": {"cell": {"a": 3.174, "c": 15.623}, "sites": [["Sc", "2g", 0, 0, 0.1026], ["Sc", "2g", 0, 0, 0.3079], ["Ru", "1c", 0.5, 0.5, 0], ["Ru", "2h", 0.5, 0.5, 0.2053], ["Ru", "2h", 0.5, 0.5, 0.4118], ["Ga", "1b", 0, 0, 0.5]], "relaxed_in": "r²SCAN", "starting_structure": "a calculated one from the Alexandria database"}, "values": {"sites": {"Ru1": {"isomer_shift_mm_per_s": -0.11, "quadrupole_coupling_mm_per_s": 0.05, "Vzz_1e21_V_per_m2": 0.71, "asymmetry": 0, "Vzz_axis": "along c"}, "Ru2": {"isomer_shift_mm_per_s": -0.1, "quadrupole_coupling_mm_per_s": 0.03, "Vzz_1e21_V_per_m2": 0.43, "asymmetry": 0, "Vzz_axis": "along c"}, "Ru3": {"isomer_shift_mm_per_s": -0.41, "quadrupole_coupling_mm_per_s": 0.02, "Vzz_1e21_V_per_m2": 0.21, "asymmetry": 0, "Vzz_axis": "along c (towards a neighbouring Ru)"}}, "mean_isomer_shift_mm_per_s": -0.23}, "ground_state": {"method": "r²SCAN", "program": "dft", "energy_above_hull_meV_per_atom": 31, "magnetic_order": "none"}, "notes_on_the_results": {"notes": ["At Ru1, a coarser mesh of k-points changes the quadrupole coupling by 0.01 mm/s.", "By Löwdin's projections, Ru1's d orbitals hold 7.62 electrons, and dxy + dx²−y² − (dxz + dyz)/2 − dz² is 0.00, with z along the axis of Vzz; Ru2's d orbitals hold 7.62 electrons, and dxy + dx²−y² − (dxz + dyz)/2 − dz² is +0.01, with z along the axis of Vzz; Ru3's d orbitals hold 7.52 electrons, and dxy + dx²−y² − (dxz + dyz)/2 − dz² is −0.05, with z along the axis of Vzz. These counts move charge from anions to cations, so they compare only between sites with like neighbours, and to about 0.03 electron. A positive imbalance makes Vzz more positive, but uneven p orbitals, which aren't counted, often outweigh it."]}, "run_times": {"this_property": ["r²SCAN single point with electric field gradients (10 atoms, 2,592 k-points): 16 s on 16 vCPUs (AMD EPYC).", "r²SCAN single point with electric field gradients (10 atoms, 1,176 k-points): 32 s on 4 vCPUs (AMD EPYC).", "r²SCAN single point (10 atoms, 576 k-points): 28 s on 4 vCPUs (AMD EPYC).", "Together these used 8.3 vCPU-minutes."]}}